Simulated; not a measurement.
{"formula": "Mg2MnGa3", "space_group": "Cmcm", "property": "magnetocrystalline anisotropy and orbital moments", "method": {"name": "r²SCAN with spin–orbit coupling, in the projected form, by second variation, summed by tetrahedra", "program": "dft", "known_error": "On 20 ferromagnetic metals in our tests, given their measured structures and orders, it had the measured easy direction for 16 and the anisotropy constant within a factor of two for 10, but another order can reverse its sign. r²SCAN has no unique form for spins that can tilt. On 60 random magnets with small cells, in the DFT code but with smearing, older PAW data and coarser k-meshes, the spin–orbit part in its multicollinear form, which we trust less, differed from the projected form's by a median of 21%, and had the other sign for 6. In the projected form, second variation came within 10% of self-consistent runs for 56 of the 58 of those that had both."}, "notes": ["In the calculated order, spins are opposed in all of the Mn–Mn pairs at 5.09 Å and in none at 5.15 Å. The real crystal's pattern can be another.", "The anisotropy is for 0 K, and includes the dipolar energy. We haven't tested the orbital moments against measurements.", "An element's sites are numbered as they come in the structure.", "The remaining notes are on the crystal's structure and ground state.", "r²SCAN can give a metal moments that are too large, or that the real one lacks, and can choose the wrong order."], "structure": {"cell": {"a": 5.459, "b": 8.745, "c": 8.52}, "sites": [["Mg", "8f", 0, 0.3271, 0.0654], ["Mn", "4c", 0, 0.8411, 0.25], ["Ga", "4a", 0, 0, 0], ["Ga", "8g", 0.2344, 0.5895, 0.25]], "relaxed_in": "r²SCAN", "starting_structure": "a calculated one from the Materials Project"}, "values": {"anisotropy_constant_MJ_per_m3": 0.038, "anisotropy_energy_meV_per_magnetic_atom": 0.024, "easy_axis": "b", "hard_axis": "c", "direction_is_clear_of_the_k_point_error": false, "orbital_moments_μB": {"spins along b": {"Mn": 0.014}, "spins along a": {"Mn": 0.016}}}, "ground_state": {"method": "r²SCAN", "program": "dft", "energy_above_hull_meV_per_atom": 0, "magnetic_order": "antiferromagnetic"}, "notes_on_the_results": {"notes": ["Spin–orbit coupling is added to the collinear state by second variation. In r²SCAN the spin moments within atomic spheres are Mn ±3.17, Ga2 ±0.06 μB.", "The easiest direction comes out as b. Spins along a cost 0.0238 meV per magnetic atom more, and along c, the hardest, 0.0296. The barrier between the first two is K = 0.0375 MJ/m³, to within about 0.0206 from the k-points and how they are summed. K is too near its error, so which direction is easier isn't settled.", "In meV per magnetic atom, the energy along a less that along b is made of +0.0270 from spin–orbit coupling in second variation with smearing, −0.0022 from removing the smearing and −0.0011 from the dipolar fields between the atoms (without a sample's shape). Half the change in each element's spin–orbit energy is Mg +0.0002, Mn −0.0203, Ga +0.0465. That splits what two elements cause together equally between them, and would add up to the first part if second order were exact.", "Orbital moments are means over a site's atoms, projected on orthogonalised (Löwdin) atomic orbitals, in second variation, and positive where parallel to the atom's spin.", "The dipolar part is summed over the spin density of the run without spin–orbit coupling. It leaves out each atom's field on itself, taking an atom to be all the points that lie nearest to it. With touching spheres as the atoms, it would be −0.0045 meV per magnetic atom, in place of −0.0011.", "In its projected form, r²SCAN sees the spin density only along the direction that is being tested, so a tilt of the spins away from that direction has no exchange field.", "The finest k-mesh has 4,860 points. The directions' energies are summed on it by tetrahedra, which have no smearing but converge more slowly with the k-mesh. The density, the spin and orbital moments and the elements' shares have a Gaussian smearing of 0.1 eV. The PAW data and the cutoff, of 528 eV, are the defaults of the DFT code."]}, "run_times": {"this_property": ["r²SCAN single point (12 atoms, 180 k-points, spin-polarised): 45 s on 4 vCPUs (Intel Xeon).", "NumPy and SciPy, dipolar sum over the spin density: 7 s on 4 vCPUs (Intel Xeon).", "r²SCAN single point with force-theorem magnetic anisotropy, continued from the converged state, 2 runs (12 atoms, 180 k-points, spin-polarised): 5.9 min (1,440-point k-mesh for the non-self-consistent bands) and 17 min (4,860-point k-mesh for the non-self-consistent bands) on 4 vCPUs (Intel Xeon).", "Together these used 96 vCPU-minutes."]}}